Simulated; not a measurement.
{"formula": "BaLu2Si3O10", "space_group": "P2_1/m", "property": "refractive index and optical absorption", "method": {"name": "r²SCAN by independent particles, moved to HSE06's gap, without excitons, local fields, phonons or spin–orbit coupling", "program": "dft", "known_error": "In our tests on 54 crystals with direct gaps over 1.2 eV, it missed the refractive index measured below the gap by 3% on average, while Abbe numbers were about a quarter too high, and absorption near the edge was often only half the measured."}, "notes": ["r²SCAN puts lutetium's filled 4f level too high, so it may form the valence top here or mix into it, where a real crystal's doesn't.", "The onsets share the error of HSE06's gap. In our tests on 19 crystals other than halides to which it gave over 6 eV, HSE06 missed the measured gap, mostly an edge of absorption, by 0.65 eV on average, and was usually too narrow.", "The remaining notes are on the crystal's structure and ground state.", "The gap in r²SCAN is typically 20 to 30% too narrow, by our tests."], "values": {"refractive_index_at_long_wavelengths": 1.73, "electronic_permittivity": 3.0, "refractive_index_at_589_nm": 1.75, "refractive_index_at_589_nm_by_polarisation": {"along b": 1.74, "at 44° from c": 1.75, "at 27° from a": 1.76}, "birefringence_at_long_wavelengths": 0.02, "birefringence_at_589_nm": 0.022, "abbe_number": 66, "onset_of_direct_absorption_at_1_per_μm_eV": 6.95, "onset_above_band_gap_eV": 0.37, "onset_of_direct_absorption_at_10_per_μm_eV": 8.0, "direct_absorption_at_589_nm_per_μm": 0, "efficiency_of_an_ideal_solar_cell_0.5_μm_thick_by_direct_absorption_percent": 0.0}, "structure": {"cell": {"a": 5.363, "b": 12.13, "c": 6.787, "beta": 106.75}, "sites": [["Ba", "2e", 0.2403, 0.25, 0.4811], ["Lu", "4f", 0.1541, 0.6004, 0.1812], ["Si", "2e", 0.421, 0.25, 0.0127], ["Si", "4f", 0.3043, 0.5588, 0.7122], ["O", "2e", 0.1242, 0.25, 0.8644], ["O", "2e", 0.6366, 0.25, 0.8889], ["O", "4f", 0.1035, 0.5474, 0.8535], ["O", "4f", 0.1579, 0.6192, 0.4984], ["O", "4f", 0.4415, 0.0566, 0.6929], ["O", "4f", 0.4538, 0.1427, 0.1637]], "relaxed_in": "r²SCAN", "starting_structure": "a calculated one from the Materials Project"}, "ground_state": {"method": "r²SCAN", "program": "dft", "energy_above_hull_meV_per_atom": 0, "magnetic_order": "none"}, "notes_on_the_results": {"notes": ["Every transition is moved up by 1.10 eV, which makes the least direct gap 6.58 eV, as in HSE06. That is also its band gap.", "The transition across r²SCAN's least direct gap, at Γ, is forbidden or nearly so: its Kane energy 2|p|²/m is under 0.01 eV. The first transition at that point whose mean Kane energy is 1 eV or more lies 0.24 eV higher.", "Direct absorption that is under 1 per μm, but can still matter in a thick piece, begins at the least direct gap of 6.58 eV.", "Some polarisation reaches 1 per μm at 6.86 eV, and at 7.34 eV all of them do, a spread of 0.49 eV. The first polarisation lies at 21° from c and the last at 43° from a, 85° apart.", "Up to 14 eV, the mean ε₂, smoothed by 0.1 eV, has peaks of 4.1 at 9.7 eV and 3.5 at 12.3 eV."]}, "run_times": {"this_property": ["HSE06 single point with band energies (32 atoms, 12 k-points, bands at 6 k-points): 44 s on 16 vCPUs (AMD EPYC).", "r²SCAN single point with independent-particle optics, 2 runs (32 atoms, 40 k-points): 24 s (1 k-point for the optics, 89 empty bands) and 9.0 min (123 empty bands, k·p interpolation between the k-points) on 16 vCPUs (AMD EPYC).", "Together these used 2.7 vCPU-hours."]}}